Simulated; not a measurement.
{"formula": "AgSbSe2", "space_group": "C2/c", "property": "refractive index and optical absorption", "method": {"name": "r²SCAN by independent particles, moved to HSE06's gap, without excitons, local fields, phonons or spin–orbit coupling", "program": "dft", "known_error": "In our tests on 54 crystals with direct gaps over 1.2 eV, it missed the refractive index measured below the gap by 3% on average, while Abbe numbers were about a quarter too high, and absorption near the edge was often only half the measured."}, "notes": ["The onsets share the error of HSE06's gap. In our tests on 80 compounds of Cu or Ag, HSE06 missed the measured gap by 0.35 eV on average, and was usually too narrow.", "Coordinates of k are in the reciprocal axes of the conventional cell.", "The remaining notes are on the crystal's structure and ground state.", "r²SCAN puts Cu's and Ag's filled d levels too high, so such a compound's gap is typically 0.6 to 1.1 eV too narrow, and can close."], "caution": "Some of these results are doubtful; see the notes after them.", "values": {"refractive_index_at_long_wavelengths": 4.46, "electronic_permittivity": 19.9, "refractive_index_at_589_nm": 4.93, "refractive_index_at_589_nm_by_polarisation": {"along b": 4.01, "at 7° from a": 4.12, "nearly perpendicular to the ab plane": 6.34}, "birefringence_at_long_wavelengths": 0.991, "birefringence_at_589_nm": 2.331, "abbe_number": null, "onset_of_direct_absorption_at_1_per_μm_eV": 0.51, "onset_above_band_gap_eV": 0.11, "onset_of_direct_absorption_at_10_per_μm_eV": 1.31, "direct_absorption_at_589_nm_per_μm": 30, "efficiency_of_an_ideal_solar_cell_0.5_μm_thick_by_direct_absorption_percent": 9.8}, "structure": {"cell": {"a": 8.189, "b": 8.322, "c": 7.067, "beta": 124.55}, "sites": [["Ag", "4e", 0, 0.1171, 0.25], ["Sb", "4e", 0, 0.6097, 0.25], ["Se", "8f", 0.236, 0.3978, 0.2499]], "relaxed_in": "r²SCAN", "starting_structure": "a calculated one from the Alexandria database"}, "ground_state": {"method": "r²SCAN", "program": "dft", "energy_above_hull_meV_per_atom": 30, "magnetic_order": "none"}, "notes_on_the_results": {"notes": ["Every transition is moved up by 0.31 eV, which makes the least direct gap 0.51 eV, as in HSE06. The band gap in HSE06 is 0.40 eV, and without phonons nothing is absorbed between the two.", "The transition across r²SCAN's least direct gap, at a point near k = (0.94, 0, −0.35), is weak: its Kane energy 2|p|²/m is 0.94 eV, as a mean over polarisations. The first transition at that point whose mean Kane energy is 1 eV or more lies 0.98 eV higher.", "Some polarisation reaches 1 per μm at 0.51 eV, and at 0.96 eV all of them do, a spread of 0.45 eV. The first polarisation lies at 7° from a and the last at 49° from c, 83° apart.", "Up to 8 eV, the mean ε₂, smoothed by 0.1 eV, has a peak of 26 at 2.7 eV.", "Light of 589 nm lies above the direct gap, so the index there is the real part of a complex one, which we haven't tested and which can change fast with the wavelength. The mean index rises by 0.0066 from 656 to 486 nm, for an Abbe number of 598.6, which doesn't count, since the crystal absorbs at or near those wavelengths.", "Sunlight (AM1.5G) offers 66.9 mA/cm² above the band gap of 0.40 eV, of which a film 500 nm thick on a mirror, with no reflection at its front, absorbs 66.1 by direct transitions. With only the radiative loss of a perfect absorber with that gap, a film's efficiency would be 9.8%. That is as uncertain as the absorption near the edge.", "The shift exceeds the gap that it corrects, so the strength of the absorption near the edge is uncertain. If p, d or f levels of Sb form a band edge, spin–orbit coupling mixes them, which can brighten a weak or forbidden transition, though not one that parity forbids, and can shrink the spread between polarisations.", "The remaining notes are on the crystal's structure and ground state.", "The crystal lies 30 meV per atom above another structure of this formula, one built by analogy in space group C2/c too but with its atoms arranged differently."]}, "run_times": {"this_property": ["HSE06 single point with band energies, 2 runs (8 atoms, 75 k-points): 23 s (bands at 11 k-points) and 26 s (bands at 5 k-points) on 16 vCPUs (AMD EPYC).", "HSE06 single point (8 atoms, 75 k-points): 17 s on 16 vCPUs (AMD EPYC).", "r²SCAN single point with independent-particle optics (8 atoms, 180 k-points, 103 bands, k·p interpolation between the k-points): 56 s on 4 vCPUs (AMD EPYC).", "r²SCAN single point with independent-particle optics (8 atoms, 180 k-points, 1 k-point for the optics, 11 empty bands): 19 s on 4 vCPUs (AMD EPYC).", "Together these used 23 vCPU-minutes."]}}